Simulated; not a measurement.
{"property": "core-level binding energies and their shifts (XPS)", "surface": "bare Mo(110)", "species": "HexSH (hexanethiol), after a reaction on the surface. It is split into C6H13S (bonded to the surface's Mo) and H (bonded to the surface's Mo). Within the adsorbate 1 S–H bond opened.", "structure_from": "r²SCAN+rVV10 in our DFT code relaxed it, after a search with a learned potential. That search was for the whole adsorbate and met this product on the way, so other products may lie lower, and the barrier to it wasn't calculated. In that functional it lies at -4.07 eV from the clean slab and the free adsorbate.", "series": ["Core levels of the products of the adsorption of H2S and the thiols, RSH, on bare Mo(110), changing the group R", "Core levels of the products of the adsorption of HexSH on the close-packed faces of bare metals, changing the metal", "Core levels of the products of the adsorption of HexSH on the metals, nitrides and oxides that meet in selective deposition, changing the surface"], "slab": "The slab was cut from the bulk crystal, with 4 atomic layers. The lowest 2 are held at the bulk's places. Here its cell has 64 Mo, 6 C, S and 14 H in all, on 1.12 nm², which makes 0.89 of the added species per nm².", "definition": "A binding energy is the energy that takes one electron out of that atom's core shell, with the other electrons relaxed and the nuclei held, as in the main line of an X-ray photoelectron spectrum (XPS). It counts from the Fermi level. For a shift from a gas, the clean face's work function is added. A shift is this line less the other, so that a positive one is a higher binding energy. Its initial-state part is the change in the depth of the shell's Kohn–Sham level without a hole, and its final-state part is the rest, which is negative where the hole is better screened. Satellites, multiplets and vibrations are left out.", "method": "Plane-wave PAW DFT in VASP 6.6.1, in r²SCAN, RPBE and PBEsol, all on that one structure, with a cutoff of 450 eV, real-space projectors, Gaussian smearing of 0.15 eV, a Γ-centred 3×3 mesh, and the Coulomb kernel cut off across the vacuum. The PAW files are Mo_sv, C, S_GW and H. Each energy is the difference of two self-consistent total energies, with and without the hole (ΔSCF). The hole is spherical and has no spin, and the rest of the core is frozen. The runs have no spin. The electron goes to the Fermi level. Our own classical correction, for a charge and its mirror image with the calculated dipole, takes out the repulsion of the hole's periodic images. Charges are Bader's, from critic2, and count the hole's own. They're only a rough guide to a shift, since a hole makes its atom's basin swell, and the border between two atoms of one element moves easily. So a species' gain of Bader electrons overstates what the hole draws from the slab, most of all where its atom is bonded to the surface. A bond here is a distance within about 0.4 Å of the sum of two covalent radii.", "scale": "The calculation gives only differences, so each functional is made to match one measured line of each element, which no shift depends on: S 2p3/2 at 170.2 eV in H2S gas (as given by Jolly, 1980); C 1s at 290.84 eV in CH4 gas (as given by Wang and Chong, 2025); Mo 3d5/2 at 227.9 eV from the Fermi level in molybdenum (as given by the X-Ray Data Booklet).", "known_errors": "Our lab check was on faces of metals, clean and with atoms or small molecules. r²SCAN missed 19 measured shifts of the substrate's own top atoms by 0.07 eV on average, or 20% of their mean size (RPBE by 0.06 eV and PBEsol by 0.06 eV), and by 0.1 at most, and had the right sign in 15 of the 15 of 0.2 eV or more. It missed 34 binding energies by 0.20 eV on average, or 0.05% (RPBE by 0.26 eV and PBEsol by 0.27 eV), and by 0.7 at most. In a change of those from one species or surface to another it missed by 0.29 eV, or 23% of the changes' mean size. That met our own marks. It had no case like this one, with such a species on this sort of substrate, so these values' errors may be larger. On the molecules by which we chose the PAW files, r²SCAN's shifts differed on average from those of all-electron PySCF, whose whole core relaxes, by 0.29 eV for S (6%; 6 molecules; 0.05 eV in the final-state part alone), 0.05 eV for C (1%; 10 molecules; 0.03 eV in the final-state part alone) and 0.17 eV for Mo (3%; 4 molecules; 0.04 eV in the final-state part alone). In tests on Al, Cu or Ru, a line moved by 0.02 eV on average and 0.07 at most with the holes twice as far apart, at the same coverage (6 holes, in PBEsol); by 0.01 eV on average and 0.02 at most with a finer k-mesh (6 holes, in PBEsol); by 0.04 eV on average and 0.14 at most with a cutoff of 600 eV and exact projectors (6 holes, in r²SCAN). At the top of a tall species the holes' distance moved one by 0.11 eV. No thicker slab of a metal was tested. No shift of a surface species from a free molecule was checked against measurements, and such a one also has the error of the face's vacuum level. The lines are for this coverage, and include the field of the species in the other cells. In three PBEsol tests outside metals, a quarter of the coverage moved a line by 0.14 to 0.37 eV, or 14 to 27% of the species' change to the vacuum level. A line also depends on its structure: bonds 0.02 Å shorter moved one molecule's Hf 4f by 0.22 eV.", "substrate": {"about": "Its own lines are of a hole in a supercell of 64 atoms of the bulk crystal, at the slab's calculated lattice. The scales' crystals have lattices of their own, so even a pure metal's line can differ a little from the one that sets its scale.", "binding_energy_eV": {"Mo 3d5/2": {"r²SCAN": 227.9, "RPBE": 227.9, "PBEsol": 227.9}}, "clean_face's_work_function_eV": {"r²SCAN": 4.63, "RPBE": 4.45, "PBEsol": 4.74}, "work_function_with_the_species_in_r²SCAN_eV": 3.63}, "lines": [{"line": "S 2p3/2", "atom": "S1", "which_is": "S in C6H13S, bonded to C, and to 4 Mo of the surface", "atoms_like_it_with_itself": 1, "bond_lengths_ang": {"C": [1.86], "surface Mo": [2.39, 2.4, 2.58, 2.93]}, "height_over_the_clean_face's_outermost_heavy_atom_ang": 1.7, "binding_energy_eV": {"r²SCAN": 162.91, "RPBE": 162.94, "PBEsol": 163.02}, "in_r²SCAN": {"bader_charge_without_and_with_the_hole_e": [-0.7, -0.58], "species'_gain_of_bader_electrons_with_the_hole": 0.77, "correction_for_the_hole's_images_already_included_eV": 0.0}}, {"line": "C 1s", "atom": "C2", "which_is": "C in C6H13S, bonded to 2 H, C and S", "atoms_like_it_with_itself": 1, "bond_lengths_ang": {"H": [1.09, 1.09], "C": [1.52], "S": [1.86]}, "height_over_the_clean_face's_outermost_heavy_atom_ang": 3.6, "binding_energy_eV": {"r²SCAN": 284.96, "RPBE": 284.93, "PBEsol": 284.97}, "in_r²SCAN": {"bader_charge_without_and_with_the_hole_e": [-0.08, -1.06], "species'_gain_of_bader_electrons_with_the_hole": 0.75, "correction_for_the_hole's_images_already_included_eV": -0.04}}, {"line": "C 1s", "atom": "C3", "which_is": "C in C6H13S, bonded to 2 H and 2 C", "atoms_like_it_with_itself": 4, "bond_lengths_ang": {"H": [1.1, 1.11], "C": [1.52, 1.52]}, "height_over_the_clean_face's_outermost_heavy_atom_ang": 3.5, "binding_energy_eV": {"r²SCAN": 284.67, "RPBE": 284.65, "PBEsol": 284.6}, "in_r²SCAN": {"bader_charge_without_and_with_the_hole_e": [0.06, -1.09], "species'_gain_of_bader_electrons_with_the_hole": 0.4, "range_of_the_like_atoms'_initial-state_shifts_from_this_one_eV": [-0.11, 0.32], "correction_for_the_hole's_images_already_included_eV": -0.07}}, {"line": "C 1s", "atom": "C4", "which_is": "C in C6H13S, bonded to 3 H and C", "atoms_like_it_with_itself": 1, "bond_lengths_ang": {"H": [1.09, 1.09, 1.09], "C": [1.52]}, "height_over_the_clean_face's_outermost_heavy_atom_ang": 3.7, "binding_energy_eV": {"r²SCAN": 284.76, "RPBE": 284.75, "PBEsol": 284.64}, "in_r²SCAN": {"bader_charge_without_and_with_the_hole_e": [-0.01, -1.11], "species'_gain_of_bader_electrons_with_the_hole": 0.37, "correction_for_the_hole's_images_already_included_eV": -0.09}}, {"line": "Mo 3d5/2", "atom": "Mo5", "which_is": "surface Mo bonded to H and 10 Mo, and to S of the species", "atoms_like_it_with_itself": 1, "bond_lengths_ang": {"H": [1.91], "Mo": "2.72 to 3.17", "species S": [2.58]}, "height_over_the_clean_face's_outermost_heavy_atom_ang": 0.1, "binding_energy_eV": {"r²SCAN": 227.88, "RPBE": 227.85, "PBEsol": 227.85}, "shifts": [{"from": "the substrate's own line", "eV": {"r²SCAN": -0.02, "RPBE": -0.04, "PBEsol": -0.04}, "initial-state_part_in_r²SCAN_eV": 0.08, "final-state_part_in_r²SCAN_eV": -0.1}], "in_r²SCAN": {"bader_charge_without_and_with_the_hole_e": [0.31, -0.14], "correction_for_the_hole's_images_already_included_eV": 0.0}}, {"line": "Mo 3d5/2", "atom": "Mo6", "which_is": "surface Mo bonded to H and 10 Mo", "atoms_like_it_with_itself": 2, "bond_lengths_ang": {"H": [2.05], "Mo": "2.65 to 3.15"}, "height_over_the_clean_face's_outermost_heavy_atom_ang": 0.0, "binding_energy_eV": {"r²SCAN": 227.74, "RPBE": 227.72, "PBEsol": 227.72}, "shifts": [{"from": "the substrate's own line", "eV": {"r²SCAN": -0.16, "RPBE": -0.18, "PBEsol": -0.18}, "initial-state_part_in_r²SCAN_eV": -0.02, "final-state_part_in_r²SCAN_eV": -0.14}], "in_r²SCAN": {"bader_charge_without_and_with_the_hole_e": [0.08, -0.36], "correction_for_the_hole's_images_already_included_eV": 0.0}}, {"line": "Mo 3d5/2", "atom": "Mo7", "which_is": "surface Mo bonded to 10 Mo, and to S of the species", "atoms_like_it_with_itself": 3, "bond_lengths_ang": {"Mo": "2.66 to 3.28", "species S": [2.4]}, "height_over_the_clean_face's_outermost_heavy_atom_ang": 0.0, "binding_energy_eV": {"r²SCAN": 227.72, "RPBE": 227.7, "PBEsol": 227.7}, "shifts": [{"from": "the substrate's own line", "eV": {"r²SCAN": -0.17, "RPBE": -0.19, "PBEsol": -0.19}, "initial-state_part_in_r²SCAN_eV": -0.07, "final-state_part_in_r²SCAN_eV": -0.1}], "in_r²SCAN": {"bader_charge_without_and_with_the_hole_e": [0.11, -0.33], "range_of_the_like_atoms'_initial-state_shifts_from_this_one_eV": [-0.02, 0.16], "correction_for_the_hole's_images_already_included_eV": 0.0}}], "agreement_of_the_functionals": {"shifts_whose_sign_they_agree_on": 2, "shifts_whose_sign_they_disagree_on": 0, "other_shifts_within_0.1_eV_of_zero_in_one_or_more": 1, "their_mean_span": "0.02 eV, or 18% of the shifts' mean size"}, "clean_face's_top_atoms'_binding_energies_in_r²SCAN_eV": ["Mo bonded to 10 Mo, 0.0 Å deep: 227.71", "Mo bonded to 14 Mo, 2.1 Å deep: 228.03"], "structure": {"about": "In Å, with z along the outward normal. The atoms with lines are numbered, and the rest of the species and the slab's nearest atoms follow.", "cell_ang": [[10.891, 0.0, 0.0], [-3.63, 10.268, 0.0], [0.0, 0.0, 22.0]], "atoms": ["S1 0.00 0.00 0.00", "C2 0.00 0.22 1.85", "C3 -3.03 4.29 1.77", "C4 -3.16 5.79 1.97", "Mo5 1.64 -1.17 -1.60", "Mo6 2.56 -3.74 -1.69", "Mo7 -1.12 -1.23 -1.73", "C -1.66 3.73 2.14", "C -1.56 2.23 1.96", "C -0.16 1.68 2.21", "H -4.13 6.15 1.62", "H -2.38 6.32 1.41", "H -3.05 6.06 3.02", "H -3.23 4.04 0.71", "H -3.81 3.76 2.33", "H -0.90 4.22 1.52", "H -1.42 4.00 3.18", "H -1.87 1.99 0.92", "H -2.29 1.71 2.60", "H 0.10 1.81 3.26", "H 0.57 2.27 1.63", "H 0.96 -0.19 2.17", "H -0.81 -0.41 2.21", "H 2.93 -2.09 -0.53", "Mo 0.78 1.45 -1.73", "Mo 0.77 -6.32 -1.71", "Mo -1.99 1.39 -1.65", "Mo 3.45 -2.45 -3.83", "Mo -2.01 -2.49 -3.89", "Mo 1.65 -5.04 -3.86", "Mo -0.18 -3.74 -1.73", "Mo -0.16 0.10 -3.87", "Mo -3.82 -1.19 -1.71", "Mo 3.48 -6.29 -1.72", "Mo 4.36 -1.18 -1.68", "Mo 2.55 0.11 -3.84", "Mo 0.73 -2.46 -3.84", "Mo 5.31 -3.76 -1.72", "Mo -2.88 0.10 -3.84", "Mo -2.89 -3.76 -1.72", "Mo 4.37 -5.03 -3.85", "Mo 3.47 1.40 -1.73", "Mo -1.99 -6.32 -1.73"]}, "run_times": ["the ground state of a slab in VASP, in PBEsol and then RPBE and then r²SCAN (85 atoms): 3,242 s on 16 vCPUs (AMD EPYC).", "a core hole of a slab in VASP, in PBEsol and then RPBE and then r²SCAN, 7 runs (85 atoms): 1,979 to 2,992 s each on 16 vCPUs (AMD EPYC, Intel Xeon)."]}